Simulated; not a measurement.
{"formula": "CsHPO3F", "space_group": "P-1", "property": "band gap under pressure", "method": {"name": "r²SCAN, from cells of slightly less and more volume with the shape and atoms relaxed, at 0 K", "program": "dft", "known_error": "In our tests of r²SCAN on nine mostly stiff crystals without moments, the gap's dE/d ln V was on average 1.0 eV from the measured one and its dE/dP 7 meV per GPa, though a soft crystal's error per GPa can be many times that."}, "notes": ["The remaining notes are on the crystal's structure and ground state.", "The gap in r²SCAN is typically 20 to 30% too narrow, by our tests."], "structure": {"cell": {"a": 5.459, "b": 5.911, "c": 7.741, "alpha": 110.2, "beta": 102.01, "gamma": 91.68}, "sites": [["Cs", "2i", 0.0967, 0.363, 0.2315], ["H", "2i", 0.4639, 0.8144, 0.5364], ["P", "2i", 0.3388, 0.1341, 0.7333], ["O", "2i", 0.1153, 0.1694, 0.8163], ["O", "2i", 0.36, 0.8561, 0.6368], ["O", "2i", 0.3828, 0.2736, 0.6108], ["F", "2i", 0.4198, 0.7862, 0.0941]], "relaxed_in": "r²SCAN", "starting_structure": "a calculated one from the Materials Project"}, "values": {"gap_slope_with_pressure_meV_per_GPa": 205, "gap_slope_with_log_volume_eV": -3.2, "least_direct_gap_slope_with_log_volume_eV": -3.2, "hydrostatic_bulk_modulus_GPa": 15.6}, "ground_state": {"method": "r²SCAN", "program": "dft", "energy_above_hull_meV_per_atom": 0, "band_gap_eV": 6.1, "magnetic_order": "none"}, "notes_on_the_results": {"notes": ["With 2% less and more volume (steps of 0.02 in ln V), and the shape and atoms relaxed, the pressure changes by +0.32 and −0.30 GPa, which is a bulk modulus of 15.6 GPa. Each 1% of volume changes a by 0.52%, b by −0.02% and c by 0.28%, and the angles too.", "The r²SCAN gap changes by +65 meV when squeezed and by −63 meV when stretched, so dE/d ln V is −3.20 eV and dE/dP is 204.7 meV per GPa.", "The gap stays direct, so the least direct gap has nearly the same slope."]}, "run_times": {"this_property": ["r²SCAN relaxation in a fixed cell, 11 runs (14 atoms, 200 k-points): from 16 s (2 steps) to 45 s (7 steps) on 16 vCPUs (Intel Xeon), summing to 5.9 min.", "r²SCAN single point with band energies, 3 runs (14 atoms, 48 k-points, bands at 76 k-points): 5 to 14 s each on 16 vCPUs (Intel Xeon), summing to 26 s.", "Together these used 1.7 vCPU-hours."]}}